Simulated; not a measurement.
{"material": "Ni₅Ga₃ on ZnTe(001)", "family": "metallic compounds on III–V and II–VI semiconductors", "design": {"semiconductor": "ZnTe", "face": "(001)", "contact": "Ni5Ga3"}, "name": "Ni₅Ga₃ on ZnTe(001)", "semiconductor": "ZnTe", "semiconductor_face": "(001)", "contact": "Ni5Ga3", "contact_structure": "relaxed from COD 1523251", "contact_space_group": "Cmmm", "spin": "none, so any magnetic order is left out", "terminating_element": null, "segregated_element": null, "method": "Periodic cells of alternating semiconductor and contact, each with two interfaces and its own orientation of the contact, which takes the strain. The learned potential PET-MAD chose each cell's endings and arrangement. Our DFT code then relaxed all but the semiconductor's middle in r²SCAN (PAW, 480 eV). A barrier joins r²SCAN's Fermi level to the bulk's HSE06 band edges through the electrostatic potential in that middle, with spin–orbit coupling in the valence edge. It and the interface energy are means of the cell's two interfaces. The interface energy is against the bulk semiconductor and the strained contact, whose strain energy is the learned potential's, at the chemical potentials given, which are in the middle of any range that is left free, and against the pure element for any added atoms. That with no reservoir has each cell at the potentials that favour it least, of those that the two crystals allow. A relaxation has settled once its forces are under 0.12 eV/Å and the next step promises under 0.03 eV, or once they are under 0.35 eV/Å and two steps have gained under 0.03 eV.", "check_against_measurements": {"summary": "This method failed its comparison with measurements on such contacts. Against 47 published barriers of cleanly laid contacts on III–V crystals, nearly all pure metals and two on an antimony-covered face, it was 0.30 eV off (root mean square), and 0.19 eV too low on average. The difference between two contacts on one crystal was 0.22 eV off, which is worse than the 0.17 eV of predicting none, though the difference between two semiconductors under one metal did beat that. These compounds, the ordered alloys and interface energies are unchecked. So these values are this method's, and aren't known to be a real contact's.", "properties": {}}, "notes": ["every interface is clean and at 0 K; the search lets the outer 3 to 4 Å of each crystal mix, which for a reactive metal can take up most or all of the contact, as that may be only 11 Å thick", "the search is short and can miss the lowest arrangement, and the barriers have no image lowering or band bending", "the k-mesh is shifted to leave out the zone's centre, so states at a band's very edge aren't sampled; a negative barrier means that the Fermi level lies in the band, and its size is rough", "VASP supplied the band edges' small steps from the k-mesh to the true extrema, and the spin–orbit shift", "the comparison with measurements above has no II–VI crystal; in a separate one, electron barriers on ZnS, ZnTe and CdTe were nearly 0.4 eV too low"], "caution": "Some of these results are doubtful; see the notes after them.", "electron_barrier_eV": 1.2, "hole_barrier_eV": 0.76, "hse06_band_gap_eV": 1.96, "interface_energy_J_per_m2": 1.16, "interface_energy_with_no_reservoir_J_per_m2": 1.57, "values_are": "means over the cells", "cells_without_a_result": 0, "barrier_standard_error_eV": 0.07, "barrier_standard_error_is": "from the 0.14 eV by which such a contact's cells usually scatter", "chemical_potentials_against_the_elements_eV": {"Zn": -0.57, "Te": -0.57, "Ni": -0.29, "Ga": -0.48}, "cells": [{"contact_face": "(110)", "contact_strains_percent": [3.6, -2.5], "area_angstrom2": 112.2, "formula": "Ga46Ni66Te48Zn42", "electron_barrier_eV": 1.14, "hole_barrier_eV": 0.82, "interface_energy_J_per_m2": 1.12, "rough_electron_barriers_at_the_semiconductors_upper_and_lower_faces_from_the_field_in_its_middle_eV": [0.98, 1.3], "k_mesh": [4, 2, 1], "largest_force_eV_per_angstrom": 0.033, "relaxation_settled": true, "thickest_mixed_layer_angstrom": 0.0, "contact_atoms": 112, "contact_atoms_over_3.6_angstrom_from_the_semiconductors": 82, "structure_from_the_learned_potential": {"lattice_angstrom": [[4.324, 4.324, 0.0], [-12.971, 12.971, 0.0], [-5.678, 4.265, 36.084]], "species": ["Ga", "Ga", "Ga", "Ga", "Ga", "Ga", "Ni", "Ni", "Ni", "Ni", "Ni", "Ni", "Ni", "Ni", "Ni", "Ni", "Ga", "Ga", "Ga", "Ni", "Ni", "Ga", "Ga", "Ga", "Ni", "Ni", "Ni", "Ni", "Ga", "Ga", "Ga", "Ga", "Ga", "Ga", "Ni", "Ni", "Te", "Te", "Te", "Te", "Te", "Te", "Zn", "Zn", "Zn", "Zn", "Zn", "Zn", "Te", "Te", "Te", "Te", "Te", "Te", "Zn", "Zn", "Zn", "Zn", "Zn", "Zn", "Te", "Te", "Te", "Te", "Te", "Te", "Zn", "Zn", "Zn", "Zn", "Zn", "Zn", "Te", "Te", "Te", "Te", "Te", "Te", "Zn", "Zn", "Zn", "Zn", "Zn", "Zn", "Te", "Te", "Te", "Te", "Te", "Te", "Zn", "Zn", "Zn", "Zn", "Zn", "Zn", "Te", "Te", "Te", "Te", "Te", "Te", "Zn", "Zn", "Zn", "Zn", "Zn", "Zn", "Te", "Te", "Te", "Te", "Te", "Te", "Zn", "Zn", "Zn", "Zn", "Zn", "Zn", "Te", "Te", "Te", "Te", "Te", "Te", "Ni", "Ni", "Ga", "Ga", "Ga", "Ga", "Ni", "Ni", "Ni", "Ni", "Ga", "Ga", "Ga", "Ga", "Ga", "Ga", "Ni", "Ni", "Ni", "Ni", "Ni", "Ni", "Ni", "Ni", "Ni", "Ni", "Ni", "Ni", "Ga", "Ga", "Ga", "Ga", "Ga", "Ga", "Ni", "Ni", "Ni", "Ni", "Ni", "Ni", "Ni", "Ni", "Ni", "Ni", "Ni", "Ni", "Ga", "Ga", "Ga", "Ga", "Ga", "Ga", "Ni", "Ni", "Ni", "Ni", "Ni", "Ni", "Ga", "Ga", "Ga", "Ga", "Ga", "Ga", "Ni", "Ni", "Ni", "Ni", "Ni", "Ni", "Ni", "Ni", "Ni", "Ni", "Ni", "Ni"], "cartesian_positions_angstrom": [[-0.096, 6.979, -14.926], [-0.758, 1.953, -14.873], [-3.645, 7.813, -14.869], [-10.118, 14.22, -14.827], [-7.156, 8.564, -14.813], [-6.498, 13.598, -14.797], [-3.99, 5.077, -14.639], [-3.224, 10.339, -14.597], [3.145, 3.748, -14.548], [-0.396, 4.406, -14.538], [-6.811, 11.047, -14.501], [-10.531, 11.718, -14.491], [-2.472, 3.236, -13.644], [1.236, 2.582, -13.528], [-1.701, 8.329, -13.506], [-5.195, 9.306, -13.445], [-5.483, 6.408, -13.447], [-8.541, 12.335, -13.383], [-12.292, 13.082, -13.367], [-8.812, 9.892, -13.374], [-8.22, 14.913, -13.374], [-4.802, 11.73, -13.34], [-2.104, 5.684, -13.343], [1.532, 5.106, -13.246], [-3.738, 7.552, -12.469], [-6.998, 7.903, -12.422], [-10.27, 13.613, -12.415], [-6.546, 13.0, -12.407], [-0.548, 3.145, -12.275], [0.034, 7.584, -12.182], [-3.249, 9.865, -12.057], [-10.593, 10.999, -12.006], [-6.894, 10.427, -11.996], [-9.956, 15.887, -11.987], [1.908, 6.583, -11.313], [-1.867, 6.665, -11.262], [-10.711, 12.891, -10.011], [-6.583, 8.515, -9.986], [-6.507, 12.784, -9.932], [-2.113, 4.483, -9.949], [2.274, 4.538, -9.93], [-2.273, 8.653, -9.805], [-4.367, 12.946, -8.444], [-8.619, 12.922, -8.433], [-12.868, 12.979, -8.429], [0.04, 4.324, -8.407], [-4.297, 4.399, -8.4], [-4.462, 8.653, -8.38], [-8.655, 10.774, -6.881], [-8.642, 15.121, -6.92], [-4.336, 6.51, -6.849], [-4.345, 10.81, -6.865], [0.029, 2.167, -6.895], [0.017, 6.518, -6.912], [-2.162, 10.809, -5.35], [-6.486, 10.809, -5.35], [2.162, 6.486, -5.35], [-2.162, 6.486, -5.35], [-6.486, 15.133, -5.35], [2.162, 2.162, -5.35], [-6.486, 8.647, -3.822], [-6.486, 12.971, -3.822], [-2.162, 4.324, -3.822], [-2.162, 8.647, -3.822], [-10.809, 12.971, -3.822], [2.162, 4.324, -3.822], [0.0, 8.647, -2.293], [-4.324, 8.647, -2.293], [4.324, 4.324, -2.293], [0.0, 4.324, -2.293], [-4.324, 12.971, -2.293], [-8.647, 12.971, -2.293], [-4.324, 6.486, -0.764], [-4.324, 10.809, -0.764], [0.0, 2.162, -0.764], [0.0, 6.486, -0.764], [-8.647, 10.809, -0.764], [-8.647, 15.133, -0.764], [2.162, 6.486, 0.764], [-2.162, 6.486, 0.764], [-6.486, 15.133, 0.764], [2.162, 2.162, 0.764], [-2.162, 10.809, 0.764], [-6.486, 10.809, 0.764], [-2.162, 4.324, 2.293], [-2.162, 8.647, 2.293], [-10.809, 12.971, 2.293], [2.162, 4.324, 2.293], [-6.486, 8.647, 2.293], [-6.486, 12.971, 2.293], [4.324, 4.324, 3.822], [0.0, 4.324, 3.822], [-4.324, 12.971, 3.822], [-8.647, 12.971, 3.822], [0.0, 8.647, 3.822], [-4.324, 8.647, 3.822], [0.0, 2.162, 5.35], [0.0, 6.486, 5.35], [-8.647, 10.809, 5.35], [-8.647, 15.133, 5.35], [-4.324, 6.486, 5.35], [-4.324, 10.809, 5.35], [-6.477, 14.997, 6.826], [2.163, 2.177, 6.773], [-2.155, 10.811, 6.948], [-6.475, 10.763, 6.889], [2.147, 6.551, 6.85], [-2.171, 6.558, 6.902], [-10.828, 12.936, 8.157], [2.143, 4.317, 8.27], [-2.27, 4.376, 8.434], [-6.418, 12.907, 8.466], [-6.396, 8.671, 8.547], [-2.211, 8.66, 8.589], [-8.746, 12.997, 9.687], [-8.609, 17.268, 9.662], [-0.039, 4.25, 9.757], [-8.548, 8.617, 10.062], [-4.378, 4.421, 10.142], [-4.316, 8.755, 10.326], [-8.786, 15.152, 11.176], [0.549, 6.322, 11.27], [0.22, 2.053, 11.267], [-9.086, 10.935, 11.312], [-4.559, 6.511, 11.816], [-4.066, 11.016, 11.888], [2.23, 2.361, 12.81], [-6.852, 14.993, 12.801], [-1.238, 5.89, 13.079], [-7.503, 12.274, 13.084], [3.008, 5.083, 13.162], [-10.955, 12.996, 13.344], [-6.413, 6.714, 13.664], [-3.235, 6.245, 13.879], [-5.448, 11.607, 13.866], [0.883, 5.609, 13.898], [-6.031, 9.283, 14.085], [-2.482, 8.61, 14.137], [-3.201, 3.728, 14.197], [0.414, 3.089, 14.178], [-9.424, 9.912, 14.148], [-8.822, 15.163, 14.166], [-7.209, 13.521, 15.052], [-1.191, 4.58, 15.173], [2.507, 3.828, 15.128], [-0.873, 7.095, 15.188], [-7.914, 8.41, 15.165], [-1.478, 2.096, 15.219], [-4.519, 7.782, 15.211], [-7.555, 10.938, 15.21], [-10.874, 14.379, 15.219], [-3.996, 10.194, 15.25], [-4.898, 5.224, 15.293], [-11.164, 11.643, 15.251], [0.151, 0.401, 16.197], [-9.201, 12.663, 16.129], [0.848, 5.441, 16.304], [-6.412, 6.841, 16.288], [-2.829, 6.124, 16.31], [-5.609, 11.918, 16.273], [-8.874, 15.098, 16.581], [-9.573, 10.041, 16.56], [0.458, 2.845, 16.624], [-2.484, 8.535, 16.616], [-3.182, 3.556, 16.627], [-6.019, 9.307, 16.603], [-10.885, 13.933, 17.632], [-7.298, 13.219, 17.582], [-1.52, 1.691, 17.703], [-4.459, 7.409, 17.677], [-0.838, 6.698, 17.686], [-8.012, 8.167, 17.66], [2.464, 3.514, 17.652], [-11.224, 11.444, 17.663], [-1.181, 4.213, 17.685], [-4.07, 9.953, 17.729], [-4.825, 4.901, 17.723], [-7.655, 10.713, 17.695], [-8.547, 17.133, 18.808], [-9.282, 12.094, 18.773], [0.811, 4.846, 18.817], [-2.115, 10.621, 18.797], [-2.83, 5.548, 18.813], [-5.7, 11.351, 18.755], [-8.933, 14.547, 19.034], [-5.362, 13.801, 19.014], [0.451, 2.285, 19.102], [-2.492, 8.008, 19.084], [1.132, 7.296, 19.117], [-6.074, 8.754, 19.083], [-10.894, 13.687, 20.14], [-7.345, 12.938, 20.103], [2.792, 5.742, 20.2], [-4.458, 7.126, 20.124], [-0.854, 6.43, 20.18], [-3.737, 12.184, 20.092], [2.446, 3.24, 20.177], [-6.936, 15.459, 20.118], [-1.19, 3.917, 20.178], [-4.111, 9.657, 20.241], [-0.512, 8.941, 20.184], [-7.735, 10.379, 20.186]]}, "structure_relaxed_in_r2scan": {"lattice_angstrom": [[4.324, 4.324, 0.0], [-12.971, 12.971, 0.0], [-5.672, 4.323, 36.107]], "species": ["Ga", "Ga", "Ga", "Ga", "Ga", "Ga", "Ni", "Ni", "Ni", "Ni", "Ni", "Ni", "Ni", "Ni", "Ni", "Ni", "Ga", "Ga", "Ga", "Ni", "Ni", "Ga", "Ga", "Ga", "Ni", "Ni", "Ni", "Ni", "Ga", "Ga", "Ga", "Ga", "Ga", "Ga", "Ni", "Ni", "Te", "Te", "Te", "Te", "Te", "Te", "Zn", "Zn", "Zn", "Zn", "Zn", "Zn", "Te", "Te", "Te", "Te", "Te", "Te", "Zn", "Zn", "Zn", "Zn", "Zn", "Zn", "Te", "Te", "Te", "Te", "Te", "Te", "Zn", "Zn", "Zn", "Zn", "Zn", "Zn", "Te", "Te", "Te", "Te", "Te", "Te", "Zn", "Zn", "Zn", "Zn", "Zn", "Zn", "Te", "Te", "Te", "Te", "Te", "Te", "Zn", "Zn", "Zn", "Zn", "Zn", "Zn", "Te", "Te", "Te", "Te", "Te", "Te", "Zn", "Zn", "Zn", "Zn", "Zn", "Zn", "Te", "Te", "Te", "Te", "Te", "Te", "Zn", "Zn", "Zn", "Zn", "Zn", "Zn", "Te", "Te", "Te", "Te", "Te", "Te", "Ni", "Ni", "Ga", "Ga", "Ga", "Ga", "Ni", "Ni", "Ni", "Ni", "Ga", "Ga", "Ga", "Ga", "Ga", "Ga", "Ni", "Ni", "Ni", "Ni", "Ni", "Ni", "Ni", "Ni", "Ni", "Ni", "Ni", "Ni", "Ga", "Ga", "Ga", "Ga", "Ga", "Ga", "Ni", "Ni", "Ni", "Ni", "Ni", "Ni", "Ni", "Ni", "Ni", "Ni", "Ni", "Ni", "Ga", "Ga", "Ga", "Ga", "Ga", "Ga", "Ni", "Ni", "Ni", "Ni", "Ni", "Ni", "Ga", "Ga", "Ga", "Ga", "Ga", "Ga", "Ni", "Ni", "Ni", "Ni", "Ni", "Ni", "Ni", "Ni", "Ni", "Ni", "Ni", "Ni"], "cartesian_positions_angstrom": [[-0.102, 6.976, -14.933], [-0.757, 1.94, -14.872], [-3.645, 7.804, -14.895], [-10.115, 14.209, -14.826], [-7.162, 8.547, -14.814], [-6.505, 13.579, -14.793], [-3.988, 5.081, -14.644], [-3.236, 10.315, -14.621], [3.153, 3.734, -14.531], [-0.411, 4.402, -14.536], [-6.828, 11.033, -14.541], [-10.522, 11.704, -14.499], [-2.478, 3.219, -13.677], [1.22, 2.578, -13.53], [-1.686, 8.35, -13.544], [-5.215, 9.316, -13.49], [-5.509, 6.417, -13.45], [-8.529, 12.348, -13.387], [-12.275, 13.087, -13.358], [-8.816, 9.908, -13.398], [-8.209, 14.938, -13.378], [-4.816, 11.73, -13.351], [-2.109, 5.683, -13.321], [1.531, 5.116, -13.246], [-3.726, 7.54, -12.547], [-7.02, 7.906, -12.419], [-10.253, 13.604, -12.41], [-6.545, 12.988, -12.37], [-0.557, 3.194, -12.266], [0.023, 7.549, -12.186], [-3.298, 9.846, -12.061], [-10.58, 10.996, -11.994], [-6.892, 10.425, -12.012], [-9.959, 15.881, -11.991], [1.911, 6.576, -11.307], [-1.906, 6.699, -11.253], [-10.699, 12.853, -9.998], [-6.61, 8.575, -9.972], [-6.504, 12.749, -9.901], [-2.101, 4.498, -9.954], [2.298, 4.522, -9.941], [-2.282, 8.683, -9.801], [-4.372, 12.961, -8.42], [-8.618, 12.921, -8.414], [-12.857, 12.974, -8.426], [0.047, 4.326, -8.412], [-4.285, 4.396, -8.398], [-4.464, 8.662, -8.378], [-8.658, 10.782, -6.852], [-8.64, 15.123, -6.902], [-4.342, 6.512, -6.848], [-4.344, 10.814, -6.85], [0.032, 2.168, -6.889], [0.019, 6.516, -6.905], [-2.162, 10.809, -5.35], [-6.486, 10.809, -5.35], [2.162, 6.486, -5.35], [-2.162, 6.486, -5.35], [-6.486, 15.133, -5.35], [2.162, 2.162, -5.35], [-6.486, 8.647, -3.822], [-6.486, 12.971, -3.822], [-2.162, 4.324, -3.822], [-2.162, 8.647, -3.822], [-10.809, 12.971, -3.822], [2.162, 4.324, -3.822], [0.0, 8.647, -2.293], [-4.324, 8.647, -2.293], [4.324, 4.324, -2.293], [0.0, 4.324, -2.293], [-4.324, 12.971, -2.293], [-8.647, 12.971, -2.293], [-4.324, 6.486, -0.764], [-4.324, 10.809, -0.764], [0.0, 2.162, -0.764], [0.0, 6.486, -0.764], [-8.647, 10.809, -0.764], [-8.647, 15.133, -0.764], [2.162, 6.486, 0.764], [-2.162, 6.486, 0.764], [-6.486, 15.133, 0.764], [2.162, 2.162, 0.764], [-2.162, 10.809, 0.764], [-6.486, 10.809, 0.764], [-2.162, 4.324, 2.293], [-2.162, 8.647, 2.293], [-10.809, 12.971, 2.293], [2.162, 4.324, 2.293], [-6.486, 8.647, 2.293], [-6.486, 12.971, 2.293], [4.324, 4.324, 3.822], [0.0, 4.324, 3.822], [-4.324, 12.971, 3.822], [-8.647, 12.971, 3.822], [0.0, 8.647, 3.822], [-4.324, 8.647, 3.822], [0.0, 2.162, 5.35], [0.0, 6.486, 5.35], [-8.647, 10.809, 5.35], [-8.647, 15.133, 5.35], [-4.324, 6.486, 5.35], [-4.324, 10.809, 5.35], [-6.477, 14.996, 6.836], [2.164, 2.178, 6.778], [-2.158, 10.808, 6.958], [-6.476, 10.763, 6.899], [2.147, 6.541, 6.863], [-2.17, 6.552, 6.908], [-10.825, 12.936, 8.153], [2.138, 4.308, 8.274], [-2.277, 4.374, 8.428], [-6.407, 12.906, 8.463], [-6.392, 8.663, 8.54], [-2.232, 8.656, 8.578], [-8.74, 13.0, 9.679], [-8.603, 17.265, 9.666], [-0.049, 4.25, 9.759], [-8.537, 8.626, 10.064], [-4.397, 4.417, 10.118], [-4.324, 8.738, 10.326], [-8.778, 15.142, 11.168], [0.545, 6.325, 11.263], [0.18, 2.044, 11.278], [-9.047, 10.958, 11.339], [-4.574, 6.478, 11.833], [-4.084, 10.999, 11.877], [2.229, 2.327, 12.777], [-6.851, 14.979, 12.78], [-1.248, 5.858, 13.066], [-7.434, 12.278, 13.084], [2.982, 5.071, 13.168], [-10.962, 12.98, 13.323], [-6.439, 6.693, 13.65], [-3.243, 6.2, 13.867], [-5.405, 11.589, 13.874], [0.863, 5.579, 13.901], [-6.005, 9.269, 14.092], [-2.482, 8.59, 14.142], [-3.204, 3.702, 14.205], [0.428, 3.062, 14.172], [-9.426, 9.912, 14.144], [-8.825, 15.151, 14.147], [-7.206, 13.519, 15.066], [-1.187, 4.558, 15.174], [2.511, 3.808, 15.128], [-0.865, 7.077, 15.193], [-7.901, 8.42, 15.185], [-1.496, 2.098, 15.218], [-4.501, 7.766, 15.216], [-7.54, 10.915, 15.209], [-10.871, 14.359, 15.213], [-3.978, 10.168, 15.281], [-4.901, 5.2, 15.312], [-11.167, 11.632, 15.244], [0.142, 0.417, 16.189], [-9.204, 12.657, 16.121], [0.852, 5.453, 16.302], [-6.399, 6.856, 16.287], [-2.823, 6.128, 16.298], [-5.599, 11.921, 16.266], [-8.881, 15.099, 16.575], [-9.573, 10.038, 16.564], [0.461, 2.868, 16.618], [-2.474, 8.524, 16.635], [-3.18, 3.575, 16.639], [-5.998, 9.315, 16.619], [-10.885, 13.938, 17.628], [-7.293, 13.228, 17.582], [-1.521, 1.717, 17.706], [-4.449, 7.416, 17.693], [-0.834, 6.72, 17.697], [-8.0, 8.178, 17.668], [2.467, 3.532, 17.645], [-11.229, 11.458, 17.655], [-1.18, 4.232, 17.688], [-4.054, 9.954, 17.748], [-4.825, 4.912, 17.743], [-7.647, 10.717, 17.685], [-8.55, 17.143, 18.821], [-9.272, 12.098, 18.775], [0.81, 4.856, 18.827], [-2.11, 10.633, 18.818], [-2.83, 5.559, 18.83], [-5.693, 11.357, 18.76], [-8.931, 14.558, 19.032], [-5.352, 13.815, 19.031], [0.453, 2.291, 19.099], [-2.488, 8.017, 19.125], [1.135, 7.302, 19.14], [-6.063, 8.761, 19.106], [-10.891, 13.703, 20.128], [-7.333, 12.961, 20.094], [2.792, 5.753, 20.201], [-4.454, 7.154, 20.146], [-0.851, 6.45, 20.2], [-3.734, 12.216, 20.086], [2.447, 3.254, 20.183], [-6.932, 15.481, 20.126], [-1.188, 3.932, 20.182], [-4.11, 9.698, 20.266], [-0.506, 8.961, 20.204], [-7.719, 10.412, 20.188]]}}, {"contact_face": "(201)", "contact_strains_percent": [3.7, -2.8], "area_angstrom2": 112.2, "formula": "Ga51Ni82Te49Zn46", "electron_barrier_eV": 1.14, "hole_barrier_eV": 0.81, "interface_energy_J_per_m2": 1.27, "k_mesh": [4, 2, 1], "largest_force_eV_per_angstrom": 0.05, "relaxation_settled": true, "thickest_mixed_layer_angstrom": 0.0, "contact_atoms": 133, "contact_atoms_over_3.6_angstrom_from_the_semiconductors": 91, "structure_from_the_learned_potential": {"lattice_angstrom": [[4.324, 4.324, 0.0], [-12.971, 12.971, 0.0], [-3.089, -0.533, 38.494]], "species": ["Ga", "Ga", "Ni", "Ni", "Ni", "Ga", "Ga", "Ni", "Ni", "Ni", "Ga", "Ga", "Ni", "Ni", "Ni", "Ga", "Ni", "Ga", "Ni", "Ni", "Ga", "Ni", "Ni", "Ni", "Ni", "Ni", "Ga", "Ni", "Ni", "Ga", "Ga", "Ni", "Ga", "Ga", "Ni", "Ga", "Ni", "Zn", "Zn", "Zn", "Zn", "Te", "Te", "Te", "Te", "Te", "Te", "Zn", "Zn", "Zn", "Zn", "Zn", "Zn", "Te", "Te", "Te", "Te", "Te", "Te", "Zn", "Zn", "Zn", "Zn", "Zn", "Zn", "Te", "Te", "Te", "Te", "Te", "Te", "Zn", "Zn", "Zn", "Zn", "Zn", "Zn", "Te", "Te", "Te", "Te", "Te", "Te", "Zn", "Zn", "Zn", "Zn", "Zn", "Zn", "Te", "Te", "Te", "Te", "Te", "Te", "Zn", "Zn", "Zn", "Zn", "Zn", "Zn", "Te", "Te", "Te", "Te", "Te", "Te", "Zn", "Zn", "Zn", "Zn", "Zn", "Zn", "Te", "Te", "Te", "Te", "Te", "Te", "Zn", "Zn", "Zn", "Zn", "Zn", "Zn", "Te", "Te", "Te", "Te", "Te", "Te", "Te", "Ni", "Ni", "Ni", "Ga", "Ga", "Ga", "Ga", "Ni", "Ga", "Ga", "Ni", "Ni", "Ni", "Ni", "Ni", "Ni", "Ga", "Ga", "Ni", "Ni", "Ga", "Ni", "Ni", "Ni", "Ga", "Ga", "Ni", "Ni", "Ga", "Ga", "Ga", "Ni", "Ni", "Ni", "Ni", "Ga", "Ni", "Ni", "Ni", "Ni", "Ni", "Ni", "Ga", "Ga", "Ga", "Ni", "Ni", "Ni", "Ga", "Ga", "Ga", "Ni", "Ni", "Ni", "Ni", "Ni", "Ni", "Ga", "Ga", "Ga", "Ni", "Ni", "Ni", "Ni", "Ni", "Ni", "Ga", "Ga", "Ga", "Ni", "Ni", "Ni", "Ga", "Ga", "Ga", "Ni", "Ni", "Ni", "Ni", "Ni", "Ni", "Ga", "Ga", "Ga", "Ni", "Ni", "Ni", "Ni", "Ni", "Ni", "Ga", "Ga", "Ga", "Ni", "Ni", "Ni"], "cartesian_positions_angstrom": [[-9.133, 10.76, -15.185], [-8.935, 15.893, -15.165], [1.069, 6.147, -15.186], [0.326, 1.012, -15.17], [-5.364, 12.641, -15.128], [-5.923, 10.135, -15.095], [0.92, 3.502, -15.145], [-9.006, 13.34, -15.108], [-6.06, 7.584, -15.046], [-2.458, 6.898, -15.049], [-1.891, 9.324, -15.021], [-3.054, 4.388, -15.051], [-0.86, 5.016, -14.067], [-3.769, 10.727, -13.951], [-11.056, 12.147, -13.972], [-1.281, 2.472, -13.955], [-7.71, 9.008, -13.852], [-7.0, 14.027, -13.808], [-10.747, 14.732, -13.84], [-7.32, 11.642, -13.792], [-4.136, 8.312, -13.7], [-0.454, 7.622, -13.736], [-4.42, 5.941, -13.652], [2.62, 4.401, -13.696], [-8.693, 15.453, -12.837], [-9.305, 10.537, -12.822], [-5.165, 12.247, -12.692], [-5.728, 9.805, -12.649], [0.519, 3.316, -12.703], [0.807, 5.855, -12.684], [-9.223, 13.022, -12.668], [-2.221, 9.14, -12.594], [-2.253, 6.484, -12.619], [0.4, 0.646, -12.647], [-2.53, 4.024, -12.572], [-6.367, 7.259, -12.556], [-1.476, 1.873, -11.593], [-4.442, 4.86, -11.524], [-7.383, 11.135, -11.403], [-10.639, 15.138, -11.398], [-11.128, 11.148, -11.365], [-6.45, 8.796, -10.165], [-2.244, 8.311, -10.1], [-2.072, 3.929, -10.071], [2.241, 4.361, -9.94], [-6.547, 13.173, -9.847], [-10.825, 13.106, -9.632], [-0.011, 8.536, -8.552], [-4.367, 8.647, -8.491], [-8.617, 8.636, -8.497], [0.049, 4.385, -8.471], [4.258, 4.383, -8.246], [-8.613, 12.989, -8.234], [-8.625, 10.758, -6.869], [-8.65, 15.176, -6.796], [-4.332, 6.431, -6.992], [-4.303, 10.804, -6.943], [-0.012, 2.264, -6.85], [-0.015, 6.484, -6.888], [-2.162, 10.809, -5.35], [-6.486, 10.809, -5.35], [2.162, 6.486, -5.35], [-2.162, 6.486, -5.35], [-6.486, 15.133, -5.35], [2.162, 2.162, -5.35], [-6.486, 8.647, -3.822], [-6.486, 12.971, -3.822], [-2.162, 4.324, -3.822], [-2.162, 8.647, -3.822], [-10.809, 12.971, -3.822], [2.162, 4.324, -3.822], [0.0, 8.647, -2.293], [-4.324, 8.647, -2.293], [4.324, 4.324, -2.293], [0.0, 4.324, -2.293], [-4.324, 12.971, -2.293], [-8.647, 12.971, -2.293], [-4.324, 6.486, -0.764], [-4.324, 10.809, -0.764], [0.0, 2.162, -0.764], [0.0, 6.486, -0.764], [-8.647, 10.809, -0.764], [-8.647, 15.133, -0.764], [2.162, 6.486, 0.764], [-2.162, 6.486, 0.764], [-6.486, 15.133, 0.764], [2.162, 2.162, 0.764], [-2.162, 10.809, 0.764], [-6.486, 10.809, 0.764], [-2.162, 4.324, 2.293], [-2.162, 8.647, 2.293], [-10.809, 12.971, 2.293], [2.162, 4.324, 2.293], [-6.486, 8.647, 2.293], [-6.486, 12.971, 2.293], [4.324, 4.324, 3.822], [0.0, 4.324, 3.822], [-4.324, 12.971, 3.822], [-8.647, 12.971, 3.822], [0.0, 8.647, 3.822], [-4.324, 8.647, 3.822], [0.0, 2.162, 5.35], [0.0, 6.486, 5.35], [-8.647, 10.809, 5.35], [-8.647, 15.133, 5.35], [-4.324, 6.486, 5.35], [-4.324, 10.809, 5.35], [-6.494, 15.125, 6.85], [2.141, 2.192, 6.847], [-2.138, 10.831, 6.891], [-6.481, 10.781, 6.824], [2.148, 6.465, 6.89], [-2.148, 6.477, 6.898], [-6.454, 12.922, 8.327], [-10.948, 12.994, 8.331], [-6.277, 8.695, 8.434], [-2.042, 8.666, 8.449], [2.057, 4.3, 8.459], [-2.168, 4.299, 8.464], [-8.672, 13.028, 9.728], [-8.525, 8.697, 9.78], [-8.725, 17.17, 9.957], [-0.076, 4.177, 10.079], [-4.116, 8.76, 10.074], [-4.253, 4.364, 10.093], [-9.341, 10.83, 10.992], [-9.29, 14.984, 11.383], [-3.515, 11.054, 11.465], [-0.054, 6.423, 11.541], [-3.974, 6.593, 11.696], [-0.406, 1.919, 11.713], [-6.663, 12.632, 12.506], [1.796, 6.091, 13.256], [-1.951, 6.613, 13.248], [-5.814, 7.193, 13.305], [-7.712, 15.951, 13.506], [-5.012, 9.61, 13.532], [1.244, 3.719, 13.557], [-1.845, 9.112, 13.545], [1.126, 1.111, 13.553], [-8.968, 11.066, 13.585], [-2.071, 4.208, 13.561], [-8.598, 13.689, 13.613], [-4.613, 11.958, 13.586], [-4.003, 5.556, 14.466], [3.342, 4.348, 14.578], [-6.758, 11.185, 14.608], [-6.309, 13.97, 14.638], [0.03, 7.501, 14.594], [-7.19, 8.835, 14.678], [-3.628, 8.065, 14.671], [-0.637, 2.565, 14.674], [-10.056, 14.981, 14.866], [-0.267, 5.157, 14.81], [-3.162, 10.626, 14.948], [-10.374, 12.486, 14.917], [-2.188, 6.458, 15.864], [-8.137, 12.878, 15.933], [-7.978, 15.432, 15.942], [-8.733, 10.384, 15.954], [1.887, 5.746, 15.901], [-5.381, 7.047, 15.939], [-5.012, 12.228, 15.992], [-1.627, 8.891, 15.974], [-2.317, 3.928, 15.955], [1.266, 3.314, 16.006], [-5.176, 9.603, 16.024], [0.762, 0.821, 16.009], [-0.018, 7.086, 17.003], [-10.028, 14.264, 17.132], [-7.172, 8.5, 17.112], [3.314, 3.955, 17.165], [-6.779, 11.145, 17.205], [-3.971, 5.371, 17.132], [-0.363, 4.72, 17.18], [-10.362, 11.875, 17.217], [-3.218, 10.416, 17.289], [-0.683, 2.309, 17.308], [-6.385, 13.8, 17.316], [-3.574, 7.983, 17.301], [1.518, 2.856, 18.426], [-8.545, 10.063, 18.452], [-1.396, 8.593, 18.43], [-12.031, 13.37, 18.448], [-4.814, 11.915, 18.474], [-2.005, 6.147, 18.374], [1.642, 5.414, 18.375], [-8.396, 12.65, 18.443], [-5.559, 6.857, 18.452], [-2.571, 3.678, 18.407], [-8.267, 15.237, 18.432], [-5.409, 9.445, 18.494], [-0.388, 4.249, 19.512], [-10.419, 11.481, 19.563], [-3.23, 10.026, 19.629], [-10.055, 14.127, 19.687], [-7.164, 8.354, 19.72], [-0.012, 6.886, 19.618], [-0.721, 1.86, 19.649], [-6.429, 13.408, 19.682], [-3.595, 7.628, 19.685], [3.279, 3.793, 19.787], [-6.781, 11.009, 19.828], [-3.954, 5.228, 19.75], [-11.84, 13.02, 20.907], [-4.6, 11.586, 20.965], [-1.778, 5.803, 20.85], [-8.078, 14.884, 20.892], [-5.184, 9.116, 20.981], [-2.371, 3.333, 20.866], [1.251, 2.624, 20.893], [-8.784, 9.844, 20.936], [-1.624, 8.381, 20.916], [1.378, 5.187, 20.861], [-8.65, 12.43, 20.914], [-5.783, 6.662, 20.953], [-0.79, 1.428, 21.994], [-6.463, 12.997, 22.03], [-3.609, 7.26, 22.068], [-10.426, 11.331, 22.149], [-3.203, 9.887, 22.232], [-0.419, 4.102, 22.116], [3.235, 3.362, 22.145], [-6.806, 10.602, 22.186], [-3.983, 4.838, 22.093], [-10.084, 13.954, 22.287], [-7.151, 8.199, 22.35], [-0.004, 6.746, 22.209]]}, "structure_relaxed_in_r2scan": {"lattice_angstrom": [[4.324, 4.324, 0.0], [-12.971, 12.971, 0.0], [-3.098, -0.468, 38.515]], "species": ["Ga", "Ga", "Ni", "Ni", "Ni", "Ga", "Ga", "Ni", "Ni", "Ni", "Ga", "Ga", "Ni", "Ni", "Ni", "Ga", "Ni", "Ga", "Ni", "Ni", "Ga", "Ni", "Ni", "Ni", "Ni", "Ni", "Ga", "Ni", "Ni", "Ga", "Ga", "Ni", "Ga", "Ga", "Ni", "Ga", "Ni", "Zn", "Zn", "Zn", "Zn", "Te", "Te", "Te", "Te", "Te", "Te", "Zn", "Zn", "Zn", "Zn", "Zn", "Zn", "Te", "Te", "Te", "Te", "Te", "Te", "Zn", "Zn", "Zn", "Zn", "Zn", "Zn", "Te", "Te", "Te", "Te", "Te", "Te", "Zn", "Zn", "Zn", "Zn", "Zn", "Zn", "Te", "Te", "Te", "Te", "Te", "Te", "Zn", "Zn", "Zn", "Zn", "Zn", "Zn", "Te", "Te", "Te", "Te", "Te", "Te", "Zn", "Zn", "Zn", "Zn", "Zn", "Zn", "Te", "Te", "Te", "Te", "Te", "Te", "Zn", "Zn", "Zn", "Zn", "Zn", "Zn", "Te", "Te", "Te", "Te", "Te", "Te", "Zn", "Zn", "Zn", "Zn", "Zn", "Zn", "Te", "Te", "Te", "Te", "Te", "Te", "Te", "Ni", "Ni", "Ni", "Ga", "Ga", "Ga", "Ga", "Ni", "Ga", "Ga", "Ni", "Ni", "Ni", "Ni", "Ni", "Ni", "Ga", "Ga", "Ni", "Ni", "Ga", "Ni", "Ni", "Ni", "Ga", "Ga", "Ni", "Ni", "Ga", "Ga", "Ga", "Ni", "Ni", "Ni", "Ni", "Ga", "Ni", "Ni", "Ni", "Ni", "Ni", "Ni", "Ga", "Ga", "Ga", "Ni", "Ni", "Ni", "Ga", "Ga", "Ga", "Ni", "Ni", "Ni", "Ni", "Ni", "Ni", "Ga", "Ga", "Ga", "Ni", "Ni", "Ni", "Ni", "Ni", "Ni", "Ga", "Ga", "Ga", "Ni", "Ni", "Ni", "Ga", "Ga", "Ga", "Ni", "Ni", "Ni", "Ni", "Ni", "Ni", "Ga", "Ga", "Ga", "Ni", "Ni", "Ni", "Ni", "Ni", "Ni", "Ga", "Ga", "Ga", "Ni", "Ni", "Ni"], "cartesian_positions_angstrom": [[-9.112, 10.738, -15.192], [-8.935, 15.873, -15.182], [1.071, 6.123, -15.195], [0.338, 0.998, -15.162], [-5.353, 12.61, -15.152], [-5.928, 10.11, -15.092], [0.928, 3.481, -15.152], [-9.002, 13.324, -15.113], [-6.056, 7.548, -15.059], [-2.464, 6.867, -15.066], [-1.884, 9.288, -15.006], [-3.066, 4.364, -15.027], [-0.862, 5.016, -14.061], [-3.776, 10.738, -13.966], [-11.063, 12.168, -13.977], [-1.293, 2.486, -13.94], [-7.712, 9.01, -13.866], [-6.988, 14.04, -13.812], [-10.731, 14.734, -13.835], [-7.312, 11.663, -13.816], [-4.14, 8.317, -13.703], [-0.463, 7.605, -13.744], [-4.423, 5.946, -13.676], [2.625, 4.415, -13.747], [-8.686, 15.486, -12.851], [-9.289, 10.567, -12.826], [-5.164, 12.266, -12.695], [-5.727, 9.831, -12.649], [0.544, 3.315, -12.728], [0.81, 5.857, -12.673], [-9.204, 13.027, -12.685], [-2.232, 9.148, -12.586], [-2.267, 6.503, -12.621], [0.378, 0.668, -12.628], [-2.502, 4.033, -12.519], [-6.358, 7.254, -12.566], [-1.492, 1.902, -11.56], [-4.448, 4.838, -11.553], [-7.372, 11.136, -11.413], [-10.616, 15.159, -11.398], [-11.133, 11.114, -11.348], [-6.424, 8.796, -10.177], [-2.213, 8.273, -10.075], [-2.109, 3.927, -10.018], [2.245, 4.371, -9.936], [-6.567, 13.156, -9.826], [-10.824, 13.102, -9.651], [-0.017, 8.547, -8.512], [-4.344, 8.662, -8.488], [-8.603, 8.63, -8.514], [0.045, 4.413, -8.474], [4.263, 4.393, -8.249], [-8.63, 12.987, -8.217], [-8.628, 10.748, -6.867], [-8.652, 15.18, -6.792], [-4.332, 6.448, -6.972], [-4.305, 10.811, -6.934], [-0.011, 2.272, -6.85], [-0.016, 6.487, -6.862], [-2.162, 10.809, -5.35], [-6.486, 10.809, -5.35], [2.162, 6.486, -5.35], [-2.162, 6.486, -5.35], [-6.486, 15.133, -5.35], [2.162, 2.162, -5.35], [-6.486, 8.647, -3.822], [-6.486, 12.971, -3.822], [-2.162, 4.324, -3.822], [-2.162, 8.647, -3.822], [-10.809, 12.971, -3.822], [2.162, 4.324, -3.822], [0.0, 8.647, -2.293], [-4.324, 8.647, -2.293], [4.324, 4.324, -2.293], [0.0, 4.324, -2.293], [-4.324, 12.971, -2.293], [-8.647, 12.971, -2.293], [-4.324, 6.486, -0.764], [-4.324, 10.809, -0.764], [0.0, 2.162, -0.764], [0.0, 6.486, -0.764], [-8.647, 10.809, -0.764], [-8.647, 15.133, -0.764], [2.162, 6.486, 0.764], [-2.162, 6.486, 0.764], [-6.486, 15.133, 0.764], [2.162, 2.162, 0.764], [-2.162, 10.809, 0.764], [-6.486, 10.809, 0.764], [-2.162, 4.324, 2.293], [-2.162, 8.647, 2.293], [-10.809, 12.971, 2.293], [2.162, 4.324, 2.293], [-6.486, 8.647, 2.293], [-6.486, 12.971, 2.293], [4.324, 4.324, 3.822], [0.0, 4.324, 3.822], [-4.324, 12.971, 3.822], [-8.647, 12.971, 3.822], [0.0, 8.647, 3.822], [-4.324, 8.647, 3.822], [0.0, 2.162, 5.35], [0.0, 6.486, 5.35], [-8.647, 10.809, 5.35], [-8.647, 15.133, 5.35], [-4.324, 6.486, 5.35], [-4.324, 10.809, 5.35], [-6.494, 15.122, 6.858], [2.141, 2.204, 6.856], [-2.141, 10.83, 6.898], [-6.483, 10.78, 6.828], [2.147, 6.467, 6.904], [-2.148, 6.477, 6.908], [-6.457, 12.918, 8.31], [-10.935, 12.996, 8.307], [-6.282, 8.688, 8.422], [-2.041, 8.664, 8.439], [2.064, 4.31, 8.458], [-2.157, 4.302, 8.472], [-8.67, 13.03, 9.724], [-8.529, 8.681, 9.763], [-8.69, 17.146, 9.95], [-0.062, 4.167, 10.1], [-4.12, 8.738, 10.066], [-4.259, 4.37, 10.094], [-9.328, 10.819, 10.97], [-9.304, 14.995, 11.334], [-3.527, 11.041, 11.439], [-0.064, 6.427, 11.555], [-3.98, 6.581, 11.689], [-0.42, 1.896, 11.725], [-6.676, 12.629, 12.568], [1.775, 6.074, 13.256], [-1.964, 6.602, 13.244], [-5.78, 7.179, 13.328], [-7.751, 15.958, 13.499], [-5.016, 9.599, 13.545], [1.242, 3.7, 13.54], [-1.833, 9.108, 13.545], [1.092, 1.093, 13.561], [-8.956, 11.07, 13.57], [-2.082, 4.197, 13.546], [-8.63, 13.71, 13.616], [-4.599, 11.928, 13.579], [-3.999, 5.517, 14.52], [3.324, 4.328, 14.6], [-6.736, 11.124, 14.629], [-6.31, 13.997, 14.638], [0.029, 7.47, 14.564], [-7.192, 8.799, 14.68], [-3.62, 8.047, 14.671], [-0.646, 2.557, 14.667], [-10.083, 14.976, 14.866], [-0.275, 5.13, 14.83], [-3.155, 10.599, 14.974], [-10.39, 12.472, 14.912], [-2.19, 6.456, 15.861], [-8.13, 12.878, 15.904], [-7.998, 15.419, 15.947], [-8.731, 10.382, 15.962], [1.888, 5.744, 15.898], [-5.371, 7.044, 15.941], [-5.02, 12.228, 15.983], [-1.619, 8.881, 15.986], [-2.315, 3.929, 15.958], [1.26, 3.32, 16.007], [-5.17, 9.585, 16.041], [0.749, 0.808, 16.01], [-0.02, 7.087, 16.987], [-10.034, 14.254, 17.13], [-7.177, 8.483, 17.111], [3.309, 3.968, 17.179], [-6.781, 11.15, 17.21], [-3.97, 5.375, 17.165], [-0.356, 4.727, 17.196], [-10.37, 11.87, 17.203], [-3.22, 10.411, 17.302], [-0.68, 2.324, 17.306], [-6.383, 13.798, 17.319], [-3.56, 7.986, 17.303], [1.534, 2.866, 18.432], [-8.536, 10.063, 18.453], [-1.384, 8.595, 18.448], [-12.033, 13.389, 18.46], [-4.817, 11.916, 18.48], [-2.001, 6.157, 18.387], [1.646, 5.436, 18.388], [-8.399, 12.65, 18.441], [-5.557, 6.865, 18.461], [-2.582, 3.686, 18.418], [-8.285, 15.247, 18.428], [-5.426, 9.451, 18.497], [-0.392, 4.262, 19.524], [-10.428, 11.48, 19.555], [-3.23, 10.022, 19.632], [-10.053, 14.136, 19.699], [-7.171, 8.365, 19.724], [-0.009, 6.894, 19.628], [-0.721, 1.879, 19.658], [-6.434, 13.414, 19.686], [-3.596, 7.634, 19.692], [3.284, 3.818, 19.8], [-6.775, 11.019, 19.837], [-3.952, 5.24, 19.775], [-11.828, 13.031, 20.919], [-4.587, 11.593, 20.975], [-1.77, 5.819, 20.867], [-8.073, 14.895, 20.899], [-5.185, 9.118, 20.985], [-2.37, 3.352, 20.883], [1.249, 2.641, 20.898], [-8.787, 9.853, 20.946], [-1.624, 8.384, 20.933], [1.37, 5.208, 20.877], [-8.662, 12.441, 20.909], [-5.8, 6.675, 20.963], [-0.791, 1.442, 22.012], [-6.465, 13.003, 22.044], [-3.617, 7.275, 22.08], [-10.424, 11.356, 22.153], [-3.21, 9.895, 22.232], [-0.415, 4.135, 22.128], [3.233, 3.382, 22.154], [-6.805, 10.611, 22.19], [-3.993, 4.858, 22.121], [-10.071, 13.982, 22.301], [-7.149, 8.223, 22.362], [-0.003, 6.773, 22.233]]}}, {"contact_face": "(110)", "contact_strains_percent": [4.9, -3.6], "area_angstrom2": 112.2, "formula": "Ga46Ni65Te48Zn42", "electron_barrier_eV": 1.29, "hole_barrier_eV": 0.67, "interface_energy_J_per_m2": 1.24, "k_mesh": [4, 2, 1], "largest_force_eV_per_angstrom": 0.04, "relaxation_settled": true, "thickest_mixed_layer_angstrom": 0.0, "contact_atoms": 111, "contact_atoms_over_3.6_angstrom_from_the_semiconductors": 84, "structure_from_the_learned_potential": {"lattice_angstrom": [[8.647, 0.0, 0.0], [0.0, 12.971, 0.0], [-3.037, -6.225, 36.193]], "species": ["Ga", "Ga", "Ga", "Ga", "Ga", "Ga", "Ni", "Ni", "Ni", "Ni", "Ni", "Ni", "Ni", "Ga", "Ni", "Ni", "Ga", "Ni", "Ni", "Ni", "Ga", "Ga", "Ga", "Ga", "Ni", "Ni", "Ni", "Ni", "Ga", "Ga", "Ga", "Ga", "Ga", "Ga", "Ni", "Te", "Te", "Te", "Te", "Te", "Te", "Zn", "Zn", "Zn", "Zn", "Zn", "Zn", "Te", "Te", "Te", "Te", "Te", "Te", "Zn", "Zn", "Zn", "Zn", "Zn", "Zn", "Te", "Te", "Te", "Te", "Te", "Te", "Zn", "Zn", "Zn", "Zn", "Zn", "Zn", "Te", "Te", "Te", "Te", "Te", "Te", "Zn", "Zn", "Zn", "Zn", "Zn", "Zn", "Te", "Te", "Te", "Te", "Te", "Te", "Zn", "Zn", "Zn", "Zn", "Zn", "Zn", "Te", "Te", "Te", "Te", "Te", "Te", "Zn", "Zn", "Zn", "Zn", "Zn", "Zn", "Te", "Te", "Te", "Te", "Te", "Te", "Zn", "Zn", "Zn", "Zn", "Zn", "Zn", "Te", "Te", "Te", "Te", "Te", "Te", "Ni", "Ga", "Ga", "Ga", "Ga", "Ni", "Ni", "Ni", "Ni", "Ga", "Ni", "Ga", "Ga", "Ga", "Ga", "Ga", "Ni", "Ni", "Ni", "Ni", "Ni", "Ni", "Ni", "Ni", "Ni", "Ni", "Ni", "Ni", "Ga", "Ga", "Ga", "Ga", "Ga", "Ga", "Ni", "Ni", "Ni", "Ni", "Ni", "Ni", "Ga", "Ga", "Ga", "Ga", "Ga", "Ga", "Ni", "Ni", "Ni", "Ni", "Ni", "Ni", "Ni", "Ni", "Ni", "Ni", "Ni", "Ni", "Ga", "Ga", "Ga", "Ga", "Ga", "Ga", "Ni", "Ni", "Ni", "Ni", "Ni", "Ni", "Ni", "Ni", "Ni", "Ni", "Ni", "Ni"], "cartesian_positions_angstrom": [[5.072, 6.004, -14.761], [7.922, 10.349, -14.785], [2.172, 8.076, -14.792], [7.858, 3.834, -14.77], [5.017, 12.489, -14.758], [2.12, 1.613, -14.754], [3.614, 10.167, -14.543], [6.418, 1.652, -14.507], [0.74, 5.932, -14.503], [6.443, 8.077, -14.495], [3.471, 3.756, -14.467], [0.619, 12.449, -14.444], [1.296, 9.95, -13.493], [2.659, 12.055, -13.419], [1.186, 3.52, -13.427], [7.118, 5.808, -13.405], [5.489, 3.66, -13.348], [4.199, 7.908, -13.385], [7.005, 12.338, -13.352], [4.183, 1.491, -13.35], [2.894, 5.722, -13.308], [8.42, 7.97, -13.269], [5.705, 9.984, -13.246], [8.429, 1.446, -13.229], [4.724, 12.086, -12.378], [1.878, 1.014, -12.374], [1.873, 7.61, -12.355], [7.544, 3.527, -12.269], [0.519, 5.45, -12.057], [3.257, 9.814, -12.04], [0.171, 11.377, -12.019], [6.083, 1.334, -11.972], [2.983, 3.008, -11.939], [5.883, 7.131, -11.917], [6.621, 10.952, -11.306], [6.608, 4.478, -10.072], [1.873, 12.91, -10.082], [2.236, 8.439, -9.948], [6.544, 8.874, -9.937], [2.32, 4.463, -9.827], [6.296, 12.874, -9.764], [0.07, 8.697, -8.439], [8.668, 4.316, -8.44], [4.005, 12.91, -8.458], [4.386, 8.59, -8.412], [4.512, 4.27, -8.402], [8.578, 0.083, -8.368], [4.3, 2.106, -6.899], [4.378, 6.45, -6.87], [4.286, 10.774, -6.896], [-0.013, 2.209, -6.857], [0.03, 6.511, -6.908], [8.637, 10.842, -6.888], [6.486, 10.809, -5.35], [6.486, 2.162, -5.35], [6.486, 6.486, -5.35], [2.162, 10.809, -5.35], [2.162, 2.162, -5.35], [2.162, 6.486, -5.35], [6.486, 12.971, -3.822], [6.486, 4.324, -3.822], [6.486, 8.647, -3.822], [2.162, 12.971, -3.822], [2.162, 4.324, -3.822], [2.162, 8.647, -3.822], [0.0, 8.647, -2.293], [0.0, 0.0, -2.293], [0.0, 4.324, -2.293], [4.324, 8.647, -2.293], [4.324, 0.0, -2.293], [4.324, 4.324, -2.293], [0.0, 10.809, -0.764], [0.0, 2.162, -0.764], [0.0, 6.486, -0.764], [4.324, 10.809, -0.764], [4.324, 2.162, -0.764], [4.324, 6.486, -0.764], [2.162, 6.486, 0.764], [2.162, 10.809, 0.764], [2.162, 2.162, 0.764], [6.486, 6.486, 0.764], [6.486, 10.809, 0.764], [6.486, 2.162, 0.764], [2.162, 8.647, 2.293], [2.162, 12.971, 2.293], [2.162, 4.324, 2.293], [6.486, 8.647, 2.293], [6.486, 12.971, 2.293], [6.486, 4.324, 2.293], [4.324, 4.324, 3.822], [4.324, 8.647, 3.822], [4.324, 0.0, 3.822], [8.647, 4.324, 3.822], [8.647, 8.647, 3.822], [8.647, 0.0, 3.822], [4.324, 6.486, 5.35], [4.324, 10.809, 5.35], [4.324, 2.162, 5.35], [8.647, 6.486, 5.35], [8.647, 10.809, 5.35], [8.647, 2.162, 5.35], [6.479, 2.198, 6.872], [6.481, 6.484, 6.88], [6.474, 10.826, 6.859], [2.168, 2.155, 6.858], [2.162, 6.472, 6.854], [2.179, 10.787, 6.892], [2.077, 4.318, 8.379], [6.409, 8.67, 8.391], [6.588, 0.022, 8.386], [2.226, 0.005, 8.41], [2.267, 8.594, 8.432], [6.37, 4.334, 8.438], [0.018, 8.669, 9.757], [4.436, 0.013, 9.875], [8.582, 4.275, 9.935], [4.15, 4.302, 9.976], [0.065, 0.126, 9.971], [4.357, 8.394, 10.158], [8.047, 6.549, 11.155], [0.329, 10.829, 11.332], [4.459, 10.778, 11.381], [4.423, 2.148, 11.432], [0.235, 2.222, 11.548], [4.013, 6.226, 11.843], [2.444, 10.908, 12.882], [6.779, 10.326, 13.024], [6.4, 3.295, 13.077], [0.825, 7.384, 13.137], [2.268, 0.096, 13.95], [4.813, 11.223, 13.917], [2.637, 6.356, 13.965], [4.99, 4.964, 13.931], [8.169, 2.137, 13.971], [3.779, 2.53, 14.137], [7.909, 8.699, 14.232], [6.606, 6.7, 14.193], [3.65, 8.962, 14.241], [6.552, 0.223, 14.243], [0.91, 4.389, 14.244], [0.643, 10.799, 14.333], [7.312, 4.49, 15.148], [1.532, 8.71, 15.233], [1.688, 2.19, 15.241], [7.187, 11.08, 15.285], [4.334, 0.326, 15.296], [5.789, 8.929, 15.32], [0.146, 0.09, 15.348], [0.161, 6.528, 15.332], [5.886, 2.338, 15.336], [2.827, 11.037, 15.407], [2.998, 4.42, 15.415], [4.498, 6.869, 15.426], [5.204, 4.595, 16.381], [5.053, 11.076, 16.392], [2.315, 6.661, 16.435], [8.106, 2.345, 16.369], [2.271, 0.212, 16.589], [8.012, 8.852, 16.541], [3.709, 2.313, 16.715], [3.603, 8.825, 16.723], [0.778, 4.41, 16.692], [6.522, 0.137, 16.726], [0.693, 10.894, 16.741], [6.616, 6.646, 16.693], [2.853, 4.278, 17.855], [2.782, 10.78, 17.859], [8.641, 6.411, 17.84], [5.763, 2.144, 17.837], [8.59, 12.904, 17.839], [5.675, 8.597, 17.813], [1.408, 2.127, 17.818], [1.381, 8.556, 17.813], [7.175, 4.256, 17.755], [4.296, 12.938, 17.84], [7.067, 10.759, 17.809], [4.302, 6.437, 17.852], [4.916, 4.102, 18.945], [4.846, 10.572, 18.966], [2.037, 6.244, 18.985], [7.803, 1.912, 18.954], [2.013, 12.755, 18.997], [7.728, 8.362, 18.979], [3.433, 1.872, 19.217], [3.379, 8.359, 19.236], [0.537, 4.008, 19.206], [6.296, 12.675, 19.243], [0.46, 10.46, 19.22], [6.293, 6.177, 19.238], [1.284, 1.879, 20.305], [1.224, 8.372, 20.325], [7.044, 4.046, 20.278], [4.161, 12.708, 20.313], [6.986, 10.529, 20.303], [4.142, 6.244, 20.344], [2.724, 4.046, 20.359], [2.638, 10.558, 20.331], [8.471, 6.183, 20.307], [5.597, 1.909, 20.348], [8.498, 12.664, 20.323], [5.553, 8.396, 20.341]]}, "structure_relaxed_in_r2scan": {"lattice_angstrom": [[8.647, 0.0, 0.0], [0.0, 12.971, 0.0], [-3.035, -6.226, 36.211]], "species": ["Ga", "Ga", "Ga", "Ga", "Ga", "Ga", "Ni", "Ni", "Ni", "Ni", "Ni", "Ni", "Ni", "Ga", "Ni", "Ni", "Ga", "Ni", "Ni", "Ni", "Ga", "Ga", "Ga", "Ga", "Ni", "Ni", "Ni", "Ni", "Ga", "Ga", "Ga", "Ga", "Ga", "Ga", "Ni", "Te", "Te", "Te", "Te", "Te", "Te", "Zn", "Zn", "Zn", "Zn", "Zn", "Zn", "Te", "Te", "Te", "Te", "Te", "Te", "Zn", "Zn", "Zn", "Zn", "Zn", "Zn", "Te", "Te", "Te", "Te", "Te", "Te", "Zn", "Zn", "Zn", "Zn", "Zn", "Zn", "Te", "Te", "Te", "Te", "Te", "Te", "Zn", "Zn", "Zn", "Zn", "Zn", "Zn", "Te", "Te", "Te", "Te", "Te", "Te", "Zn", "Zn", "Zn", "Zn", "Zn", "Zn", "Te", "Te", "Te", "Te", "Te", "Te", "Zn", "Zn", "Zn", "Zn", "Zn", "Zn", "Te", "Te", "Te", "Te", "Te", "Te", "Zn", "Zn", "Zn", "Zn", "Zn", "Zn", "Te", "Te", "Te", "Te", "Te", "Te", "Ni", "Ga", "Ga", "Ga", "Ga", "Ni", "Ni", "Ni", "Ni", "Ga", "Ni", "Ga", "Ga", "Ga", "Ga", "Ga", "Ni", "Ni", "Ni", "Ni", "Ni", "Ni", "Ni", "Ni", "Ni", "Ni", "Ni", "Ni", "Ga", "Ga", "Ga", "Ga", "Ga", "Ga", "Ni", "Ni", "Ni", "Ni", "Ni", "Ni", "Ga", "Ga", "Ga", "Ga", "Ga", "Ga", "Ni", "Ni", "Ni", "Ni", "Ni", "Ni", "Ni", "Ni", "Ni", "Ni", "Ni", "Ni", "Ga", "Ga", "Ga", "Ga", "Ga", "Ga", "Ni", "Ni", "Ni", "Ni", "Ni", "Ni", "Ni", "Ni", "Ni", "Ni", "Ni", "Ni"], "cartesian_positions_angstrom": [[5.068, 5.999, -14.764], [7.906, 10.344, -14.808], [2.171, 8.091, -14.788], [7.854, 3.838, -14.769], [5.017, 12.497, -14.771], [2.11, 1.607, -14.754], [3.61, 10.2, -14.562], [6.402, 1.674, -14.515], [0.74, 5.945, -14.513], [6.441, 8.074, -14.496], [3.463, 3.754, -14.47], [0.615, 12.437, -14.475], [1.27, 9.974, -13.52], [2.645, 12.069, -13.42], [1.176, 3.526, -13.444], [7.11, 5.81, -13.415], [5.474, 3.652, -13.328], [4.201, 7.904, -13.413], [7.01, 12.312, -13.383], [4.164, 1.499, -13.364], [2.876, 5.716, -13.313], [8.427, 7.955, -13.283], [5.701, 9.988, -13.245], [8.411, 1.423, -13.241], [4.719, 12.062, -12.424], [1.845, 1.002, -12.368], [1.872, 7.607, -12.374], [7.531, 3.488, -12.263], [0.492, 5.425, -12.077], [3.214, 9.755, -12.088], [0.168, 11.411, -12.012], [6.063, 1.246, -12.002], [2.947, 2.992, -11.936], [5.91, 7.199, -11.941], [6.612, 10.98, -11.296], [6.621, 4.492, -10.073], [1.866, 12.896, -10.06], [2.254, 8.447, -9.941], [6.566, 8.877, -9.951], [2.327, 4.462, -9.839], [6.301, 12.91, -9.751], [0.087, 8.696, -8.426], [8.678, 4.307, -8.448], [4.0, 12.915, -8.448], [4.411, 8.597, -8.411], [4.528, 4.276, -8.4], [8.585, 0.086, -8.345], [4.305, 2.112, -6.895], [4.381, 6.45, -6.872], [4.284, 10.778, -6.888], [-0.012, 2.216, -6.843], [0.029, 6.504, -6.906], [8.639, 10.839, -6.874], [6.486, 10.809, -5.35], [6.486, 2.162, -5.35], [6.486, 6.486, -5.35], [2.162, 10.809, -5.35], [2.162, 2.162, -5.35], [2.162, 6.486, -5.35], [6.486, 12.971, -3.822], [6.486, 4.324, -3.822], [6.486, 8.647, -3.822], [2.162, 12.971, -3.822], [2.162, 4.324, -3.822], [2.162, 8.647, -3.822], [0.0, 8.647, -2.293], [0.0, 0.0, -2.293], [0.0, 4.324, -2.293], [4.324, 8.647, -2.293], [4.324, 0.0, -2.293], [4.324, 4.324, -2.293], [0.0, 10.809, -0.764], [0.0, 2.162, -0.764], [0.0, 6.486, -0.764], [4.324, 10.809, -0.764], [4.324, 2.162, -0.764], [4.324, 6.486, -0.764], [2.162, 6.486, 0.764], [2.162, 10.809, 0.764], [2.162, 2.162, 0.764], [6.486, 6.486, 0.764], [6.486, 10.809, 0.764], [6.486, 2.162, 0.764], [2.162, 8.647, 2.293], [2.162, 12.971, 2.293], [2.162, 4.324, 2.293], [6.486, 8.647, 2.293], [6.486, 12.971, 2.293], [6.486, 4.324, 2.293], [4.324, 4.324, 3.822], [4.324, 8.647, 3.822], [4.324, 0.0, 3.822], [8.647, 4.324, 3.822], [8.647, 8.647, 3.822], [8.647, 0.0, 3.822], [4.324, 6.486, 5.35], [4.324, 10.809, 5.35], [4.324, 2.162, 5.35], [8.647, 6.486, 5.35], [8.647, 10.809, 5.35], [8.647, 2.162, 5.35], [6.477, 2.207, 6.875], [6.484, 6.487, 6.88], [6.472, 10.831, 6.859], [2.168, 2.157, 6.865], [2.164, 6.48, 6.86], [2.18, 10.795, 6.9], [2.071, 4.323, 8.376], [6.417, 8.675, 8.38], [6.573, 0.028, 8.38], [2.218, 0.012, 8.42], [2.285, 8.602, 8.438], [6.356, 4.344, 8.428], [0.028, 8.685, 9.738], [4.429, 0.02, 9.882], [8.562, 4.301, 9.916], [4.14, 4.318, 9.975], [0.042, 0.151, 9.968], [4.382, 8.38, 10.161], [8.057, 6.582, 11.151], [0.324, 10.85, 11.339], [4.492, 10.766, 11.385], [4.428, 2.166, 11.444], [0.237, 2.256, 11.526], [4.035, 6.214, 11.866], [2.461, 10.93, 12.876], [6.805, 10.362, 13.029], [6.429, 3.254, 13.066], [0.832, 7.376, 13.148], [2.255, 0.105, 13.978], [4.801, 11.206, 13.901], [2.632, 6.309, 13.954], [5.021, 4.911, 13.957], [8.196, 2.11, 13.968], [3.765, 2.485, 14.129], [7.916, 8.711, 14.241], [6.606, 6.702, 14.195], [3.654, 8.974, 14.258], [6.571, 0.228, 14.275], [0.934, 4.385, 14.237], [0.674, 10.808, 14.332], [7.338, 4.494, 15.161], [1.529, 8.721, 15.239], [1.679, 2.217, 15.281], [7.21, 11.066, 15.3], [4.353, 0.31, 15.308], [5.791, 8.899, 15.315], [0.153, 0.086, 15.375], [0.157, 6.527, 15.335], [5.862, 2.356, 15.328], [2.847, 11.027, 15.434], [3.016, 4.389, 15.41], [4.494, 6.853, 15.415], [5.211, 4.603, 16.386], [5.081, 11.083, 16.384], [2.325, 6.66, 16.415], [8.097, 2.343, 16.366], [2.288, 0.214, 16.602], [8.013, 8.857, 16.553], [3.714, 2.308, 16.727], [3.605, 8.827, 16.734], [0.783, 4.397, 16.684], [6.525, 0.162, 16.746], [0.697, 10.892, 16.753], [6.61, 6.651, 16.701], [2.852, 4.28, 17.846], [2.783, 10.779, 17.871], [8.646, 6.403, 17.825], [5.767, 2.152, 17.841], [8.594, 12.899, 17.844], [5.68, 8.609, 17.816], [1.414, 2.13, 17.829], [1.385, 8.555, 17.819], [7.178, 4.262, 17.756], [4.302, 12.932, 17.854], [7.07, 10.777, 17.824], [4.304, 6.46, 17.851], [4.911, 4.097, 18.939], [4.842, 10.561, 18.983], [2.035, 6.248, 18.983], [7.802, 1.902, 18.968], [2.017, 12.76, 19.012], [7.732, 8.347, 18.983], [3.433, 1.868, 19.242], [3.375, 8.356, 19.256], [0.528, 4.003, 19.212], [6.289, 12.67, 19.264], [0.458, 10.451, 19.238], [6.286, 6.169, 19.246], [1.277, 1.884, 20.314], [1.212, 8.371, 20.338], [7.035, 4.034, 20.273], [4.158, 12.7, 20.324], [6.982, 10.522, 20.308], [4.132, 6.234, 20.335], [2.716, 4.045, 20.35], [2.632, 10.554, 20.345], [8.469, 6.174, 20.311], [5.598, 1.902, 20.359], [8.498, 12.663, 20.329], [5.553, 8.38, 20.356]]}}, {"contact_face": "(111)", "contact_strains_percent": [6.8, -5.9], "area_angstrom2": 93.5, "formula": "Ga45Ni64Te40Zn35", "electron_barrier_eV": 1.21, "hole_barrier_eV": 0.75, "interface_energy_J_per_m2": 1.01, "rough_electron_barriers_at_the_semiconductors_upper_and_lower_faces_from_the_field_in_its_middle_eV": [1.32, 1.1], "k_mesh": [4, 2, 1], "largest_force_eV_per_angstrom": 0.04, "relaxation_settled": true, "thickest_mixed_layer_angstrom": 0.0, "contact_atoms": 109, "contact_atoms_over_3.6_angstrom_from_the_semiconductors": 84, "structure_from_the_learned_potential": {"lattice_angstrom": [[4.324, 4.324, 0.0], [-12.971, 8.647, 0.0], [-4.104, 2.216, 38.262]], "species": ["Ga", "Ga", "Ga", "Ni", "Ni", "Ni", "Ni", "Ni", "Ni", "Ni", "Ni", "Ni", "Ni", "Ni", "Ga", "Ga", "Ga", "Ni", "Ga", "Ni", "Ga", "Ni", "Ga", "Ga", "Ni", "Ga", "Ga", "Ni", "Te", "Te", "Te", "Te", "Te", "Zn", "Zn", "Zn", "Zn", "Zn", "Te", "Te", "Te", "Te", "Te", "Zn", "Zn", "Zn", "Zn", "Zn", "Te", "Te", "Te", "Te", "Te", "Zn", "Zn", "Zn", "Zn", "Zn", "Te", "Te", "Te", "Te", "Te", "Zn", "Zn", "Zn", "Zn", "Zn", "Te", "Te", "Te", "Te", "Te", "Zn", "Zn", "Zn", "Zn", "Zn", "Te", "Te", "Te", "Te", "Te", "Zn", "Zn", "Zn", "Zn", "Zn", "Te", "Te", "Te", "Te", "Te", "Zn", "Zn", "Zn", "Zn", "Zn", "Te", "Te", "Te", "Te", "Te", "Ga", "Ga", "Ga", "Ni", "Ga", "Ni", "Ga", "Ni", "Ga", "Ga", "Ga", "Ga", "Ni", "Ni", "Ni", "Ni", "Ni", "Ni", "Ni", "Ni", "Ni", "Ni", "Ni", "Ni", "Ga", "Ga", "Ga", "Ni", "Ni", "Ni", "Ga", "Ga", "Ga", "Ga", "Ga", "Ga", "Ni", "Ni", "Ni", "Ni", "Ni", "Ni", "Ni", "Ni", "Ni", "Ni", "Ni", "Ni", "Ga", "Ga", "Ga", "Ni", "Ni", "Ni", "Ga", "Ga", "Ga", "Ga", "Ga", "Ga", "Ni", "Ni", "Ni", "Ni", "Ni", "Ni", "Ni", "Ni", "Ni", "Ni", "Ni", "Ni", "Ga", "Ga", "Ga", "Ni", "Ni", "Ni", "Ga", "Ga", "Ga"], "cartesian_positions_angstrom": [[-5.083, 4.066, -14.722], [-8.013, 8.316, -14.689], [2.03, 3.981, -14.694], [0.739, 6.37, -14.701], [-9.432, 10.66, -14.57], [-6.394, 6.41, -14.522], [1.074, 1.707, -14.048], [-0.236, 3.973, -13.954], [-1.673, 6.08, -13.869], [-10.363, 8.207, -13.949], [-2.995, 8.181, -13.819], [-8.775, 6.085, -13.713], [-6.902, 10.113, -13.294], [-4.205, 5.906, -13.155], [-5.253, 8.178, -13.052], [-8.418, 12.398, -13.136], [-2.612, 3.934, -13.0], [-5.012, 3.631, -12.371], [0.286, 5.705, -12.454], [2.28, 3.097, -12.404], [-9.074, 9.809, -12.376], [-7.54, 7.831, -12.302], [-6.59, 5.627, -12.298], [-0.176, 2.365, -12.122], [-11.321, 9.44, -11.905], [-9.855, 7.028, -11.749], [-2.538, 6.558, -11.652], [-2.365, 2.409, -11.212], [-6.568, 8.777, -10.11], [2.222, 4.416, -10.171], [-2.092, 8.65, -9.907], [-2.118, 4.453, -9.829], [-10.811, 8.611, -9.681], [-4.418, 8.614, -8.53], [0.144, 4.312, -8.489], [4.202, 4.288, -8.392], [-8.534, 8.682, -8.361], [-4.257, 4.322, -8.314], [0.001, 2.167, -6.914], [-8.643, 6.448, -6.925], [-8.657, 10.817, -6.838], [0.023, 6.45, -6.887], [-4.336, 6.526, -6.888], [-6.486, 10.809, -5.35], [-2.162, 6.486, -5.35], [-6.486, 6.486, -5.35], [2.162, 2.162, -5.35], [-2.162, 2.162, -5.35], [-10.809, 8.647, -3.822], [-2.162, 8.647, -3.822], [-6.486, 8.647, -3.822], [2.162, 4.324, -3.822], [-2.162, 4.324, -3.822], [-4.324, 8.647, -2.293], [0.0, 4.324, -2.293], [-4.324, 4.324, -2.293], [-8.647, 8.647, -2.293], [4.324, 4.324, -2.293], [-8.647, 6.486, -0.764], [0.0, 6.486, -0.764], [-4.324, 6.486, -0.764], [-8.647, 10.809, -0.764], [0.0, 2.162, -0.764], [-2.162, 6.486, 0.764], [2.162, 2.162, 0.764], [-2.162, 2.162, 0.764], [-6.486, 6.486, 0.764], [-6.486, 10.809, 0.764], [-2.162, 8.647, 2.293], [2.162, 4.324, 2.293], [-2.162, 4.324, 2.293], [-6.486, 8.647, 2.293], [-10.809, 8.647, 2.293], [0.0, 4.324, 3.822], [-8.647, 8.647, 3.822], [4.324, 4.324, 3.822], [-4.324, 4.324, 3.822], [-4.324, 8.647, 3.822], [0.0, 6.486, 5.35], [-8.647, 10.809, 5.35], [0.0, 2.162, 5.35], [-4.324, 6.486, 5.35], [-8.647, 6.486, 5.35], [2.165, 2.161, 6.864], [-6.486, 6.434, 6.892], [-6.487, 10.812, 6.847], [-2.154, 2.218, 6.86], [-2.172, 6.469, 6.895], [2.192, 4.366, 8.333], [-6.55, 8.651, 8.362], [-10.798, 8.634, 8.383], [-2.173, 4.326, 8.474], [-2.185, 8.601, 8.484], [0.066, 4.353, 9.896], [-4.443, 8.718, 9.92], [4.297, 4.349, 9.9], [-8.668, 8.639, 9.959], [-4.312, 4.172, 10.059], [0.598, 2.174, 11.224], [-4.802, 6.467, 11.365], [-8.63, 10.856, 11.467], [-8.655, 6.503, 11.512], [0.004, 6.352, 11.63], [-6.391, 11.249, 13.223], [-0.783, 2.531, 13.346], [-3.284, 7.08, 13.36], [1.358, 6.114, 13.856], [3.026, 4.093, 13.916], [-5.524, 6.148, 13.941], [-6.842, 8.399, 13.968], [-8.612, 10.534, 13.972], [-4.001, 4.078, 13.996], [-7.918, 5.755, 14.522], [-10.891, 10.035, 14.559], [-0.868, 5.643, 14.551], [-9.225, 8.136, 14.736], [0.774, 3.72, 14.778], [-1.997, 8.21, 14.836], [-11.69, 7.888, 15.338], [-5.925, 10.124, 15.354], [-1.729, 3.506, 15.297], [-4.52, 7.957, 15.344], [-3.092, 5.815, 15.391], [-0.193, 1.374, 15.424], [-6.882, 7.477, 16.102], [-9.755, 11.806, 16.073], [-4.069, 3.049, 16.082], [1.828, 5.502, 16.208], [-8.198, 9.878, 16.267], [-5.328, 5.582, 16.294], [-0.453, 4.941, 16.911], [-3.281, 9.378, 16.952], [-10.482, 9.352, 16.957], [1.062, 2.826, 16.936], [-1.852, 7.191, 16.966], [-9.04, 7.24, 16.915], [0.237, 0.148, 17.565], [-2.704, 4.453, 17.483], [-5.556, 8.887, 17.518], [-1.13, 2.495, 17.709], [-4.018, 6.949, 17.732], [-6.857, 11.206, 17.76], [2.278, 4.36, 18.386], [-4.917, 4.358, 18.421], [-7.777, 8.703, 18.45], [0.806, 6.475, 18.366], [-6.348, 6.529, 18.452], [-9.233, 10.86, 18.432], [1.33, 1.897, 19.087], [-1.582, 6.163, 19.054], [-8.757, 6.29, 19.054], [-0.023, 4.21, 19.212], [-2.88, 8.624, 19.264], [-10.072, 8.626, 19.267], [-2.313, 3.731, 19.798], [-5.169, 8.158, 19.833], [-8.004, 12.396, 19.932], [-0.825, 1.556, 19.879], [-3.76, 5.96, 19.85], [-6.58, 10.269, 19.908], [2.708, 3.19, 20.565], [-4.506, 3.142, 20.511], [-7.331, 7.482, 20.602], [1.36, 5.5, 20.671], [-5.804, 5.444, 20.843], [-8.701, 9.916, 20.79], [0.409, 3.036, 21.398], [-2.407, 7.379, 21.411], [-9.644, 7.447, 21.399], [-1.043, 5.167, 21.33], [-3.89, 9.606, 21.351], [-11.09, 9.587, 21.433], [-0.533, 0.614, 22.06], [-3.431, 4.934, 21.947], [-6.232, 9.279, 22.025], [-1.909, 2.952, 22.138], [-4.733, 7.306, 22.121], [-7.589, 11.658, 22.297], [0.171, 6.642, 22.762], [-6.867, 6.648, 22.908], [-9.846, 11.15, 22.904], [1.601, 4.586, 22.832], [-5.414, 4.419, 23.096], [-8.343, 8.922, 22.895]]}, "structure_relaxed_in_r2scan": {"lattice_angstrom": [[4.324, 4.324, 0.0], [-12.971, 8.647, 0.0], [-4.046, 2.197, 38.256]], "species": ["Ga", "Ga", "Ga", "Ni", "Ni", "Ni", "Ni", "Ni", "Ni", "Ni", "Ni", "Ni", "Ni", "Ni", "Ga", "Ga", "Ga", "Ni", "Ga", "Ni", "Ga", "Ni", "Ga", "Ga", "Ni", "Ga", "Ga", "Ni", "Te", "Te", "Te", "Te", "Te", "Zn", "Zn", "Zn", "Zn", "Zn", "Te", "Te", "Te", "Te", "Te", "Zn", "Zn", "Zn", "Zn", "Zn", "Te", "Te", "Te", "Te", "Te", "Zn", "Zn", "Zn", "Zn", "Zn", "Te", "Te", "Te", "Te", "Te", "Zn", "Zn", "Zn", "Zn", "Zn", "Te", "Te", "Te", "Te", "Te", "Zn", "Zn", "Zn", "Zn", "Zn", "Te", "Te", "Te", "Te", "Te", "Zn", "Zn", "Zn", "Zn", "Zn", "Te", "Te", "Te", "Te", "Te", "Zn", "Zn", "Zn", "Zn", "Zn", "Te", "Te", "Te", "Te", "Te", "Ga", "Ga", "Ga", "Ni", "Ga", "Ni", "Ga", "Ni", "Ga", "Ga", "Ga", "Ga", "Ni", "Ni", "Ni", "Ni", "Ni", "Ni", "Ni", "Ni", "Ni", "Ni", "Ni", "Ni", "Ga", "Ga", "Ga", "Ni", "Ni", "Ni", "Ga", "Ga", "Ga", "Ga", "Ga", "Ga", "Ni", "Ni", "Ni", "Ni", "Ni", "Ni", "Ni", "Ni", "Ni", "Ni", "Ni", "Ni", "Ga", "Ga", "Ga", "Ni", "Ni", "Ni", "Ga", "Ga", "Ga", "Ga", "Ga", "Ga", "Ni", "Ni", "Ni", "Ni", "Ni", "Ni", "Ni", "Ni", "Ni", "Ni", "Ni", "Ni", "Ga", "Ga", "Ga", "Ni", "Ni", "Ni", "Ga", "Ga", "Ga"], "cartesian_positions_angstrom": [[-5.086, 4.04, -14.705], [-8.03, 8.294, -14.668], [1.983, 3.969, -14.685], [0.742, 6.345, -14.695], [-9.474, 10.654, -14.536], [-6.409, 6.416, -14.511], [1.041, 1.7, -14.044], [-0.267, 3.974, -13.918], [-1.686, 6.081, -13.885], [-10.369, 8.191, -13.97], [-2.998, 8.177, -13.803], [-8.776, 6.064, -13.707], [-6.895, 10.115, -13.323], [-4.179, 5.902, -13.15], [-5.258, 8.173, -13.056], [-8.422, 12.4, -13.145], [-2.637, 3.918, -13.005], [-5.023, 3.644, -12.36], [0.244, 5.745, -12.437], [2.332, 3.063, -12.425], [-9.037, 9.77, -12.365], [-7.528, 7.803, -12.311], [-6.553, 5.614, -12.28], [-0.173, 2.359, -12.09], [-11.304, 9.426, -11.925], [-9.859, 7.039, -11.755], [-2.502, 6.542, -11.632], [-2.381, 2.413, -11.192], [-6.552, 8.803, -10.13], [2.216, 4.434, -10.226], [-2.11, 8.641, -9.89], [-2.119, 4.456, -9.819], [-10.798, 8.597, -9.69], [-4.436, 8.608, -8.514], [0.155, 4.314, -8.49], [4.196, 4.299, -8.411], [-8.513, 8.681, -8.367], [-4.27, 4.318, -8.313], [0.002, 2.168, -6.914], [-8.643, 6.449, -6.919], [-8.661, 10.822, -6.844], [0.026, 6.449, -6.88], [-4.332, 6.517, -6.877], [-6.486, 10.809, -5.35], [-2.162, 6.486, -5.35], [-6.486, 6.486, -5.35], [2.162, 2.162, -5.35], [-2.162, 2.162, -5.35], [-10.809, 8.647, -3.822], [-2.162, 8.647, -3.822], [-6.486, 8.647, -3.822], [2.162, 4.324, -3.822], [-2.162, 4.324, -3.822], [-4.324, 8.647, -2.293], [0.0, 4.324, -2.293], [-4.324, 4.324, -2.293], [-8.647, 8.647, -2.293], [4.324, 4.324, -2.293], [-8.647, 6.486, -0.764], [0.0, 6.486, -0.764], [-4.324, 6.486, -0.764], [-8.647, 10.809, -0.764], [0.0, 2.162, -0.764], [-2.162, 6.486, 0.764], [2.162, 2.162, 0.764], [-2.162, 2.162, 0.764], [-6.486, 6.486, 0.764], [-6.486, 10.809, 0.764], [-2.162, 8.647, 2.293], [2.162, 4.324, 2.293], [-2.162, 4.324, 2.293], [-6.486, 8.647, 2.293], [-10.809, 8.647, 2.293], [0.0, 4.324, 3.822], [-8.647, 8.647, 3.822], [4.324, 4.324, 3.822], [-4.324, 4.324, 3.822], [-4.324, 8.647, 3.822], [0.0, 6.486, 5.35], [-8.647, 10.809, 5.35], [0.0, 2.162, 5.35], [-4.324, 6.486, 5.35], [-8.647, 6.486, 5.35], [2.163, 2.172, 6.873], [-6.485, 6.447, 6.9], [-6.487, 10.819, 6.853], [-2.152, 2.231, 6.867], [-2.175, 6.489, 6.897], [2.183, 4.38, 8.333], [-6.554, 8.663, 8.363], [-10.804, 8.645, 8.37], [-2.172, 4.349, 8.46], [-2.19, 8.62, 8.474], [0.055, 4.4, 9.903], [-4.441, 8.741, 9.917], [4.302, 4.372, 9.882], [-8.684, 8.677, 9.96], [-4.312, 4.209, 10.036], [0.561, 2.21, 11.222], [-4.804, 6.496, 11.36], [-8.63, 10.894, 11.462], [-8.694, 6.542, 11.524], [-0.048, 6.423, 11.639], [-6.409, 11.251, 13.236], [-0.787, 2.498, 13.357], [-3.289, 7.033, 13.363], [1.339, 6.12, 13.854], [2.984, 4.087, 13.894], [-5.545, 6.171, 13.967], [-6.893, 8.41, 13.968], [-8.644, 10.599, 13.974], [-4.036, 4.068, 13.993], [-7.928, 5.75, 14.524], [-10.898, 10.032, 14.583], [-0.866, 5.609, 14.574], [-9.247, 8.168, 14.756], [0.751, 3.71, 14.798], [-2.029, 8.216, 14.844], [-11.695, 7.887, 15.366], [-5.927, 10.121, 15.351], [-1.743, 3.491, 15.308], [-4.528, 7.96, 15.354], [-3.102, 5.807, 15.384], [-0.211, 1.354, 15.435], [-6.88, 7.461, 16.092], [-9.771, 11.828, 16.07], [-4.085, 3.022, 16.073], [1.815, 5.512, 16.192], [-8.209, 9.916, 16.252], [-5.331, 5.583, 16.285], [-0.427, 4.885, 16.935], [-3.262, 9.363, 16.972], [-10.446, 9.328, 16.992], [1.072, 2.792, 16.94], [-1.849, 7.164, 16.961], [-9.029, 7.224, 16.904], [0.256, 0.122, 17.564], [-2.701, 4.421, 17.464], [-5.546, 8.876, 17.505], [-1.12, 2.476, 17.711], [-4.011, 6.949, 17.712], [-6.841, 11.194, 17.769], [2.284, 4.361, 18.363], [-4.919, 4.347, 18.402], [-7.763, 8.706, 18.427], [0.807, 6.461, 18.362], [-6.334, 6.517, 18.456], [-9.222, 10.854, 18.444], [1.341, 1.877, 19.096], [-1.566, 6.128, 19.052], [-8.753, 6.292, 19.057], [0.0, 4.19, 19.233], [-2.875, 8.622, 19.279], [-10.043, 8.612, 19.294], [-2.295, 3.709, 19.791], [-5.158, 8.146, 19.825], [-7.98, 12.38, 19.943], [-0.809, 1.536, 19.88], [-3.751, 5.953, 19.835], [-6.565, 10.248, 19.923], [2.716, 3.183, 20.555], [-4.497, 3.134, 20.496], [-7.327, 7.47, 20.591], [1.377, 5.504, 20.669], [-5.785, 5.431, 20.841], [-8.687, 9.915, 20.8], [0.42, 3.008, 21.421], [-2.376, 7.351, 21.41], [-9.635, 7.436, 21.429], [-1.019, 5.15, 21.327], [-3.869, 9.592, 21.36], [-11.069, 9.579, 21.436], [-0.517, 0.591, 22.066], [-3.404, 4.922, 21.932], [-6.207, 9.246, 22.038], [-1.898, 2.952, 22.149], [-4.698, 7.289, 22.122], [-7.573, 11.649, 22.322], [0.166, 6.632, 22.757], [-6.842, 6.648, 22.897], [-9.838, 11.151, 22.89], [1.601, 4.58, 22.823], [-5.377, 4.418, 23.093], [-8.315, 8.915, 22.901]]}}], "notes_on_the_results": {"notes": ["in cells 1, 3 and 4 the two interfaces together are rich in the semiconductor's anions, as the search could choose among a face's endings and add atoms; a real contact with fewer to draw on could have another barrier", "the search could add or remove atoms at the chemical potentials given, as if from a reservoir, and the interface energy includes what that gained; had the two crystals been their only source, with pure elements left over, the same cells would give 1.57 J/m², or less if those elements reacted in turn", "the calculated gap is 0.2 to 0.4 eV narrower than the measured one"]}, "run_times": ["structure search with the learned potential PET-MAD, 8 runs (166 to 229 atoms): 781 to 1,681 s each on 16 vCPUs (AMD EPYC, Intel Xeon).", "r²SCAN relaxation in our DFT code, 4 runs (184 to 228 atoms): 192 to 380 s each on 60 vCPUs (AMD EPYC, Intel Xeon).", "r²SCAN single point in our DFT code (202 atoms): 1,288 s on 60 vCPUs (Intel Xeon).", "r²SCAN single point in our DFT code, 3 runs (184 to 228 atoms): 261 to 444 s each on 60 vCPUs (AMD EPYC, Intel Xeon)."]}